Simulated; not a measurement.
{"formula": "KNaNdTaO5", "space_group": "P4/nmm", "property": "point defect", "of": {"defect": "Zr on Nd's site"}, "method": {"name": "r²SCAN supercell at one k-point, searched from several starting structures in PBEsol, corrected for its size, and set against HSE06's band edges", "program": "VASP 6.6.1, with our DFT code for the band edges and the permittivity, and pydefect 0.10.1 for the correction"}, "notes": ["Charges from +1 to −1 were calculated, in a supercell of 72 atoms whose images lie 11.5 Å apart. There, at one mean-value k-point, away from Γ, VASP relaxed eleven defect structures with PBEsol, and then, with r²SCAN, the best at each charge that the defect held. A relaxation stops, often at its first step in the second functional, once it is predicted to gain under 4 meV more in the first or 8 meV in the second, and that gain is counted. One that runs out of steps may have up to 50 meV left. The size correction (after Kumagai and Oba) uses a static permittivity of 11.9 to 12.9 by axis.", "Where Zr has a partly filled d or f shell, its levels are less sure, since r²SCAN misplaces such a shell.", "Only the nearest neighbours are listed, so longer bonds may be left out. In such a compound of Ta, HSE06's gap may be too wide as well as too narrow, and the levels' depths err with it. The edges' error also passes into the formation energies of charged states, and of those with a shallow or localised carrier.", "The remaining notes are on the crystal's structure and ground state.", "Nd is calculated as trivalent, with its 4f electrons held in the core, so their moment and levels are left out. Its PAW file is pslibrary's, regenerated with an added f projector that was set by agreement with VASP.", "The gap in r²SCAN is usually too narrow, but the 4f levels that are left out, above all Pr's and Tb's, can really lie inside a wide gap, and make the real one narrower still.", "The ground state's values with spin–orbit coupling are our DFT code's without it, plus the changes that VASP finds in r²SCAN, since our DFT code can't add it with our PAW files that hold 4f electrons in the core."], "structure": {"origin_choice": 2, "cell": {"a": 5.742, "c": 8.246}, "sites": [["K", "2a", 0.75, 0.25, 0], ["Na", "2c", 0.25, 0.25, 0.2409], ["Nd", "2b", 0.75, 0.25, 0.5], ["Ta", "2c", 0.25, 0.25, 0.7431], ["O", "2c", 0.25, 0.25, 0.9664], ["O", "8j", 0.0201, 0.0201, 0.6726]], "relaxed_in": "r²SCAN", "starting_structure": "a calculated one from the Materials Project"}, "values": {"host_band_gap_eV": 4.97, "stable_charges": [1, 0], "further_charges_may_be_stable": true, "transition_levels": [{"charges": "+1/0", "above_valence_band_eV": 4.03, "below_conduction_band_eV": 0.94, "kind": "electron localised at the defect"}], "formation_energy_with_fermi_level_at_valence_band_top_eV": {"+1": -2.37, "0": 1.66, "-1": 6.8}, "formation_energy_with_fermi_level_in_mid_gap_eV": 0.11, "growth_for_these_energies": {"favours_the_defect": "most", "chemical_potentials_from_elements_at_0_K_eV": {"Zr": -1.69, "Nd": -2.08}, "in_equilibrium_with": ["elemental Ta", "solid KTaO₃ from the Materials Project", "solid K₄Zr₅O₁₂ from the Materials Project", "solid Na₂ZrO₃ from the Materials Project", "solid Nd₂Zr₂O₇ from the Materials Project"]}, "unpaired_electrons_outside_4f_shells": {"+1": 0, "0": 1}, "capture_of_a_carrier": {"charge_before": 0, "captures": "hole", "zero_phonon_line_eV": 4.03, "relaxation_energy_eV": 0.93, "mean_phonon_energy_meV": 63, "huang_rhys_factor": 14.8, "classical_barrier_to_nonradiative_capture_eV": 2.56, "emission_peak_if_radiative_eV": 3.09, "emission_width_at_300_K_eV": 0.62}}, "ground_state": {"method": "r²SCAN", "program": "our DFT code", "energy_above_hull_meV_per_atom": 0, "magnetic_order_without_4f_moments": "none"}, "notes_on_the_results": {"notes": ["Aligned by the mean electrostatic potential, HSE06's valence-band top lies 0.72 eV below r²SCAN's, and its conduction-band bottom 0.30 eV above r²SCAN's, whose gap is 3.95 eV with the supercell's settings. These values leave out spin–orbit coupling, which hardly changes the ground state's gap. The 4f electrons of Nd are held in the core, so any band edge, level or trapping that they would bring is left out. Unless it is said below, a deep level stays put while those edges move, so its depth changes by that edge's shift.", "At the level (+1/0) the electron is localised on a single Zr (one with 8 O neighbours). Its energy is taken from the orbital that it fills, in the distorted cell with that orbital empty, since r²SCAN would spread it out, and moves with the conduction-band bottom from r²SCAN to HSE06. It isn't known whether the defect can turn negative, since no starting structure put a second electron into the first one's distortion.", "At a charge of +1, it has 8 O at 2.28 to 2.34 Å, where Nd had 8 O at 2.48 Å. At a charge of 0 the defect has the localised electron. 80% of its orbital is on one Zr. The Zr's 8 bonds to O, of 2.28 to 2.34 Å, lengthen by between 0.06 and 0.10 Å.", "At a charge of −1 it or the atoms near it can rearrange, but the best such structure that was found misses being stable by 0.18 eV where it comes nearest: it has 6 O at 2.15 to 2.34 Å, where Nd had 8 O at 2.48 Å (of which 2 O are now 3.46 to 3.57 Å away), and lies 0.7 Å off the site.", "At a charge of 0 the defect can capture a hole from the valence-band top, which frees 4.03 eV. The atoms then move, by 1.3 amu^½ Å in mass-weighted distance, and give 0.93 eV to phonons, so the emission peaks at 3.09 eV. Of that relaxation, 0.42 eV is the correction for the cell's size, mostly for the ions' polarisation beyond it. The motion and its forces are only those within the cell. By the forces that set off that motion, the phonons' mean energy is 63 meV, and so the Huang–Rhys factor is 15. That makes the band 0.57 eV wide at half its height in the cold, and 0.62 eV at 300 K. The two states' parabolas cross 2.6 eV up, which is the classical barrier to capture without light. Any error in HSE06's gap passes into these energies. Stiff modes rule the phonons' mean energy, so the Huang–Rhys factor is a lower bound. The hole is taken from its band's edge, though by this method it first traps itself in this crystal, by 0.81 eV, which would lower the zero-phonon line by as much. In our tests in GaN, this method's emission peaks were 0.15 to 0.9 eV too low.", "Whether the perfect crystal traps an electron as deeply isn't known.", "O₂ is taken as no richer than at 1000 K and 1 bar, and all else is at 0 K. With the Fermi level less than 2.37 eV above the valence-band top its energy is below zero, so it would form until it had pushed the Fermi level back."], "on_the_method": {"known_error": "Twenty donors' levels were 0.15 eV from measured ones on average, but the seven deeper than 0.1 eV were 0.4 off and the worst 1.4; formation energies were 0.5 eV off for Schottky and Frenkel pairs, nearly all in halides, and a like calculation of neutral oxygen vacancies was 0.8 eV off."}}, "run_times": {"this_property": ["Our DFT code, r²SCAN single point (18 atoms, 36 k-points): 5 s on 4 vCPUs (AMD EPYC).", "Our DFT code, HSE06 single point (18 atoms, 32 k-points): 19 s on 16 vCPUs (AMD EPYC).", "Our DFT code, r²SCAN single point with band energies (18 atoms, 64 k-points, bands at 4 k-points): 15 s on 4 vCPUs (Intel Xeon).", "Our DFT code, r²SCAN DFPT Γ-point phonons, permittivity and Born charges with their ground state (18 atoms, 36 k-points): 2.6 min on 16 vCPUs (AMD EPYC).", "pydefect, finite-size charge corrections, 15 runs: 2 to 4 s each on 4 vCPUs (Intel Xeon), summing to 49 s.", "Its runs, timed or not, include those on the perfect crystal, and any on an element, but not those behind its hull of competing phases."]}}